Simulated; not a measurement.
{"formula": "BaYAuTe2Se", "space_group": "Cmcm", "property": "band gap", "method": {"name": "HSE06, without phonons or spin–orbit coupling, but for the values that name the coupling", "program": "dft", "known_error": "In our tests on 150 semiconductors to which it gave 1 to 4 eV, HSE06 missed the measured gap by 0.3 eV on average, and was up to about 1 eV too narrow in ionic ones."}, "notes": ["The change that spin–orbit coupling makes to the gap is from HSE06 made self-consistent with it.", "In our tests on 16 gaps under 4 eV, HSE06 with the coupling was 0.2 eV narrower than measured on average, and it can be 1 eV narrower in an ionic crystal.", "Coordinates of k are in the reciprocal axes of the conventional cell."], "structure": {"cell": {"a": 4.404, "b": 14.758, "c": 10.931}, "sites": [["Ba", "4c", 0, 0.2613, 0.25], ["Y", "4a", 0, 0, 0], ["Au", "4c", 0, 0.5304, 0.25], ["Te", "8f", 0, 0.3569, 0.5513], ["Se", "4c", 0, 0.9268, 0.25]], "relaxed_in": "r²SCAN+rVV10", "starting_structure": "a calculated one from the Open Quantum Materials Database"}, "values": {"band_gap_eV": 1.33, "gap_type": "indirect", "valence_top_at": "Γ", "conduction_bottom_at": "zone-boundary point k = (0, 1, 0)", "least_direct_gap_eV": 1.67, "least_direct_gap_at": "Γ", "band_gap_with_spin_orbit_eV": 1.18, "least_direct_gap_with_spin_orbit_eV": 1.52}, "ground_state": {"method": "r²SCAN+rVV10", "program": "dft", "energy_above_hull_meV_per_atom": 39, "band_gap_eV": 0.97, "band_gap_with_spin_orbit_eV": 0.85, "magnetic_order": "none"}, "run_times": {"this_property": ["HSE06 single point, 2 runs (12 atoms): 13 s (12 k-points) and 29 s (48 k-points) on 16 vCPUs (AMD EPYC).", "HSE06+SOC single point (12 atoms, 12 k-points): 64 s on 16 vCPUs (AMD EPYC).", "Together these used 28 vCPU-minutes."]}}